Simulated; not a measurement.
{"material": "amorphous Si₀.₈P₀.₂O₂.₁ on GaAs", "family": "amorphous insulators on silicon, germanium and other cubic channels", "design": {"channel": "GaAs", "host": "Si", "guest": "P", "share": 0.2, "nitrogen": 0}, "what": "one periodic stack of amorphous Si₀.₈P₀.₂O₂.₁ and GaAs(001), with two interfaces", "formula": "Ga48As40O117P10Si40", "method": "A stack is periodic, with two abrupt interfaces on GaAs(001), and has no native oxide, interlayer, hydrogen or fixed charge. Both of the channel's faces end in Ga. The insulator has just enough extra anions to take the electrons of the faces' cut bonds. The insulator was melted and quenched between the faces by the learned potential PET-MAD, with every mass set to 25 u, under restraints that keep the channel whole, its back bonds free of anions, the anions apart and the film unpolarised. Then r²SCAN relaxed it for up to about eight steps at one k-point, with the channel's inner planes held, and lined up the two sides by the potentials at their atoms. The insulator's edges are medians over 6 cells of the glass alone, which PET-MAD quenched and r²SCAN relaxed. They are from PBE0 with 1/ε∞ of exact exchange, in one snapshot of PET-MAD's zero-point and 300 K vibrations. The channel's edges are HSE06's at r²SCAN's lattice, with the valence edge raised as spin–orbit coupling raises r²SCAN's. The code is our DFT code, but for the channel's lattice and spin–orbit shift and the glass's ε∞, which are VASP's.", "check_against_measurements": {"summary": "This method failed its check, against internal photoemission from one group on 12 channels and photoemission from seven groups on silicon. Between channels, a change in the insulator's conduction edge over the channel's valence edge was 0.68 eV off (root mean square), where 0.5 was allowed and predicting no change gives 0.70. A change of insulator was 0.69 eV off for electrons, against 0.64, and 0.87 for holes, against 0.92. Without silica, both were about twice as far off as predicting no change. Against internal photoemission, the conduction edges of insulators other than silica lay 0.5 eV too low on silicon, on average, and 0.5 eV too high on germanium. Barriers for holes were 0.7 eV too high on average, and Al₂O₃'s and HfO₂'s on silicon 0.9 to 2.3 eV too high. Nine of the alloy channels weren't compared, SiGe among them. The channel's gap, which the barrier for electrons subtracts, is unchecked, as are the density, the permittivity and the bonds.", "properties": {}}, "caveats": ["The potential feels no long-range field, and it sets where the ions near the interface end up, and so the interface's dipole. Melting eight pairs again in r²SCAN moved their mean barriers by up to 0.7 eV, and the standard errors leave that out.", "A stack has a gap if r²SCAN gives it over 0.3 eV at its one k-point. The others are averaged in, and the mean is unsound if they are the majority.", "By our own rule, a cell is partly crystallised if its cations' strongest Bragg peak is over half a perfect crystal's. Glassy ones have 0.15 to 0.4 of it, and some lie between.", "The hybrid's gaps of these glasses can miss those of real films by about 2 eV either way. Silica's is 9.9 eV against a measured 8.9 (Afanas'ev and Stesmans, 2000)."], "this_stack": {"electron_barrier_ev": 2.502, "hole_barrier_ev": 5.494, "r2scan_gap_at_one_k_point_ev": 1.625}, "mean_of_all_stacks": {"electron_barrier_ev": 3.661, "hole_barrier_ev": 4.335, "percent_with_a_gap": 50.0}, "partly_crystallised": false, "strongest_bragg_peak_of_the_cations": 0.195, "mean_atom_of_the_channel_faces": {"bonds_to_insulator_anions": 1.875, "bonds_to_insulator_cations": 0.0, "bonds_along_the_face": 0.0, "share_with_under_four_bonds": 0.125}, "largest_force_left_ev_angstrom": 0.068, "quench_ps": 13.8, "structure_from_learned_potential": {"lattice_angstrom": [[11.336, 0.0, 0.0], [0.0, 11.336, 0.0], [0.0, 0.0, 33.863]], "sites_fractional": [["Ga", 0.9768, 0.9965, 0.4266], ["Ga", 0.27, 0.2615, 0.4123], ["Ga", 0.01, 0.5149, 0.4198], ["Ga", 0.2511, 0.7396, 0.4187], ["Ga", 0.527, 0.0052, 0.4194], ["Ga", 0.7412, 0.2372, 0.4067], ["Ga", 0.454, 0.4885, 0.4262], ["Ga", 0.7376, 0.7358, 0.4249], ["As", 0.1274, 0.3818, 0.3765], ["As", 0.3865, 0.1172, 0.3771], ["As", 0.1166, 0.8734, 0.3821], ["As", 0.377, 0.6232, 0.3752], ["As", 0.6171, 0.3885, 0.3807], ["As", 0.8888, 0.1233, 0.3733], ["As", 0.6423, 0.8759, 0.3763], ["As", 0.8713, 0.6259, 0.3786], ["Ga", 0.0067, 0.2578, 0.3338], ["Ga", 0.249, 0.9964, 0.3376], ["Ga", 0.9985, 0.751, 0.3367], ["Ga", 0.2515, 0.5022, 0.334], ["Ga", 0.5019, 0.2519, 0.3362], ["Ga", 0.7547, 0.0012, 0.3332], ["Ga", 0.5069, 0.7541, 0.336], ["Ga", 0.7504, 0.4992, 0.3362], ["As", 0.125, 0.125, 0.2929], ["As", 0.375, 0.375, 0.2929], ["As", 0.125, 0.625, 0.2929], ["As", 0.375, 0.875, 0.2929], ["As", 0.625, 0.125, 0.2929], ["As", 0.875, 0.375, 0.2929], ["As", 0.625, 0.625, 0.2929], ["As", 0.875, 0.875, 0.2929], ["Ga", 0.0, 0.0, 0.2511], ["Ga", 0.25, 0.25, 0.2511], ["Ga", 0.0, 0.5, 0.2511], ["Ga", 0.25, 0.75, 0.2511], ["Ga", 0.5, 0.0, 0.2511], ["Ga", 0.75, 0.25, 0.2511], ["Ga", 0.5, 0.5, 0.2511], ["Ga", 0.75, 0.75, 0.2511], ["As", 0.125, 0.375, 0.2092], ["As", 0.375, 0.125, 0.2092], ["As", 0.125, 0.875, 0.2092], ["As", 0.375, 0.625, 0.2092], ["As", 0.625, 0.375, 0.2092], ["As", 0.875, 0.125, 0.2092], ["As", 0.625, 0.875, 0.2092], ["As", 0.875, 0.625, 0.2092], ["Ga", 0.0, 0.25, 0.1674], ["Ga", 0.25, 0.0, 0.1674], ["Ga", 0.0, 0.75, 0.1674], ["Ga", 0.25, 0.5, 0.1674], ["Ga", 0.5, 0.25, 0.1674], ["Ga", 0.75, 0.0, 0.1674], ["Ga", 0.5, 0.75, 0.1674], ["Ga", 0.75, 0.5, 0.1674], ["As", 0.125, 0.125, 0.1255], ["As", 0.375, 0.375, 0.1255], ["As", 0.125, 0.625, 0.1255], ["As", 0.375, 0.875, 0.1255], ["As", 0.625, 0.125, 0.1255], ["As", 0.875, 0.375, 0.1255], ["As", 0.625, 0.625, 0.1255], ["As", 0.875, 0.875, 0.1255], ["Ga", 0.0034, 0.9989, 0.0824], ["Ga", 0.2467, 0.2541, 0.0828], ["Ga", 0.9992, 0.4985, 0.0819], ["Ga", 0.247, 0.7508, 0.0839], ["Ga", 0.4965, 0.0097, 0.0856], ["Ga", 0.7519, 0.2504, 0.0829], ["Ga", 0.4984, 0.5019, 0.0858], ["Ga", 0.7511, 0.7493, 0.0857], ["As", 0.1285, 0.3834, 0.0373], ["As", 0.3634, 0.1168, 0.0447], ["As", 0.1175, 0.8615, 0.0397], ["As", 0.3767, 0.6298, 0.044], ["As", 0.6206, 0.3779, 0.0443], ["As", 0.8957, 0.1419, 0.0383], ["As", 0.627, 0.8836, 0.0455], ["As", 0.862, 0.6202, 0.043], ["Ga", 0.0705, 0.2256, 0.9906], ["Ga", 0.2349, 0.9777, 0.994], ["Ga", 0.9715, 0.7459, 0.9992], ["Ga", 0.2787, 0.4939, 0.9983], ["Ga", 0.4544, 0.2822, 0.0139], ["Ga", 0.7894, 0.9784, 0.0146], ["Ga", 0.5231, 0.7381, 0.0073], ["Ga", 0.7081, 0.5295, 0.002], ["Si", 0.1998, 0.0713, 0.5554], ["O", 0.1724, 0.996, 0.7192], ["Si", 0.1482, 0.6293, 0.4937], ["Si", 0.6329, 0.2852, 0.7109], ["O", 0.3583, 0.9873, 0.9112], ["Si", 0.8543, 0.669, 0.8305], ["O", 0.7518, 0.3447, 0.7313], ["O", 0.7651, 0.9264, 0.7561], ["O", 0.5187, 0.7745, 0.7948], ["O", 0.1828, 0.936, 0.8672], ["O", 0.9053, 0.7868, 0.7179], ["Si", 0.3784, 0.4749, 0.858], ["Si", 0.9033, 0.7093, 0.5045], ["Si", 0.8828, 0.3367, 0.4866], ["O", 0.0425, 0.2249, 0.9373], ["O", 0.9639, 0.6627, 0.9533], ["O", 0.1101, 0.789, 0.7405], ["O", 0.9891, 0.9609, 0.7749], ["O", 0.6189, 0.6856, 0.8863], ["O", 0.3864, 0.5531, 0.6828], ["O", 0.3727, 0.9051, 0.8345], ["O", 0.1515, 0.9387, 0.5618], ["P", 0.9951, 0.5296, 0.7679], ["O", 0.0918, 0.3343, 0.6427], ["Si", 0.7282, 0.375, 0.9229], ["O", 0.4187, 0.7541, 0.5858], ["P", 0.2596, 0.979, 0.8329], ["O", 0.3705, 0.3556, 0.5244], ["O", 0.6621, 0.246, 0.6667], ["O", 0.4567, 0.5247, 0.4797], ["O", 0.7627, 0.2468, 0.8251], ["Si", 0.2415, 0.6345, 0.9166], ["O", 0.3791, 0.93, 0.6259], ["O", 0.5196, 0.7813, 0.6511], ["O", 0.6528, 0.1195, 0.439], ["O", 0.7534, 0.8721, 0.9091], ["O", 0.3583, 0.3329, 0.8609], ["O", 0.5405, 0.9811, 0.6875], ["O", 0.5239, 0.9183, 0.4634], ["O", 0.4625, 0.8, 0.7211], ["O", 0.7581, 0.4335, 0.9637], ["O", 0.8938, 0.6563, 0.8757], ["Si", 0.2698, 0.5393, 0.777], ["O", 0.18, 0.7518, 0.5165], ["O", 0.3612, 0.7478, 0.4572], ["Si", 0.1087, 0.4497, 0.615], ["Si", 0.759, 0.6225, 0.5751], ["Si", 0.447, 0.4901, 0.7203], ["O", 0.8235, 0.2219, 0.4607], ["Si", 0.0347, 0.7109, 0.7069], ["O", 0.81, 0.024, 0.823], ["O", 0.3735, 0.3572, 0.4338], ["O", 0.014, 0.7359, 0.66], ["Si", 0.0327, 0.2876, 0.5559], ["O", 0.856, 0.7452, 0.4617], ["Si", 0.7813, 0.3517, 0.5679], ["O", 0.1283, 0.5097, 0.7724], ["O", 0.2274, 0.5201, 0.6285], ["O", 0.5917, 0.8972, 0.8549], ["O", 0.2456, 0.0808, 0.5102], ["O", 0.2991, 0.7649, 0.9087], ["O", 0.9552, 0.3429, 0.7033], ["O", 0.8322, 0.9972, 0.4553], ["O", 0.2945, 0.5175, 0.8225], ["O", 0.928, 0.1462, 0.867], ["O", 0.1642, 0.9179, 0.948], ["O", 0.0018, 0.2972, 0.5093], ["O", 0.842, 0.6963, 0.6057], ["O", 0.5861, 0.1793, 0.7382], ["O", 0.8666, 0.8762, 0.9785], ["Si", 0.6512, 0.1825, 0.6239], ["Si", 0.8726, 0.9148, 0.9308], ["O", 0.3286, 0.5378, 0.8967], ["O", 0.2776, 0.9869, 0.4434], ["O", 0.1145, 0.6487, 0.894], ["Si", 0.2506, 0.1106, 0.7059], ["Si", 0.5943, 0.1585, 0.9033], ["O", 0.9261, 0.4114, 0.771], ["O", 0.1388, 0.6286, 0.4445], ["O", 0.2861, 0.1119, 0.8369], ["O", 0.1487, 0.2115, 0.7036], ["P", 0.8017, 0.142, 0.8464], ["O", 0.7819, 0.3634, 0.5197], ["Si", 0.5082, 0.9007, 0.8168], ["Si", 0.386, 0.0762, 0.6234], ["O", 0.7609, 0.0876, 0.624], ["O", 0.8838, 0.0561, 0.9348], ["O", 0.3013, 0.7371, 0.6478], ["Si", 0.2625, 0.6035, 0.6653], ["Si", 0.9805, 0.6814, 0.6178], ["P", 0.4026, 0.7998, 0.627], ["O", 0.7127, 0.1075, 0.8812], ["O", 0.9078, 0.2937, 0.5801], ["O", 0.6175, 0.6438, 0.9802], ["O", 0.4924, 0.1492, 0.8702], ["O", 0.2247, 0.5991, 0.9617], ["O", 0.3201, 0.672, 0.7673], ["Si", 0.6272, 0.8235, 0.8952], ["O", 0.3786, 0.3794, 0.9816], ["Si", 0.8594, 0.9286, 0.7918], ["Si", 0.4763, 0.1324, 0.7636], ["O", 0.5927, 0.6975, 0.445], ["Si", 0.5011, 0.6764, 0.5541], ["O", 0.1136, 0.3983, 0.5706], ["O", 0.7279, 0.6042, 0.8254], ["P", 0.8762, 0.0421, 0.6449], ["Si", 0.9887, 0.7006, 0.9086], ["Si", 0.6412, 0.565, 0.8621], ["Si", 0.0386, 0.254, 0.6767], ["Si", 0.3979, 0.21, 0.8422], ["O", 0.4232, 0.5582, 0.5494], ["P", 0.3748, 0.4795, 0.5133], ["O", 0.8249, 0.9876, 0.6843], ["O", 0.7174, 0.0922, 0.5132], ["O", 0.956, 0.5998, 0.804], ["O", 0.3154, 0.1117, 0.6632], ["O", 0.1793, 0.1883, 0.4499], ["O", 0.5194, 0.1251, 0.6194], ["Si", 0.2459, 0.8973, 0.9111], ["Si", 0.9282, 0.1811, 0.9148], ["Si", 0.113, 0.9232, 0.7551], ["O", 0.5378, 0.8482, 0.9314], ["Si", 0.0906, 0.8177, 0.5478], ["O", 0.7983, 0.6521, 0.5305], ["Si", 0.4958, 0.7795, 0.4688], ["O", 0.3396, 0.4469, 0.749], ["O", 0.5233, 0.5883, 0.7451], ["O", 0.1629, 0.624, 0.6974], ["O", 0.3538, 0.1236, 0.7389], ["O", 0.9096, 0.4312, 0.453], ["Si", 0.4569, 0.7078, 0.7583], ["O", 0.8579, 0.8029, 0.8148], ["O", 0.2032, 0.951, 0.7932], ["O", 0.7682, 0.4837, 0.5851], ["O", 0.2445, 0.5306, 0.506], ["O", 0.0734, 0.7339, 0.5863], ["O", 0.5545, 0.0749, 0.9403], ["O", 0.9481, 0.1529, 0.6608], ["O", 0.4484, 0.2277, 0.7984], ["O", 0.0969, 0.1647, 0.5648], ["O", 0.5145, 0.5105, 0.8485], ["O", 0.9626, 0.824, 0.5262], ["O", 0.0697, 0.0135, 0.471], ["P", 0.8818, 0.3087, 0.7407], ["O", 0.5152, 0.7551, 0.5162], ["O", 0.6112, 0.2885, 0.9212], ["O", 0.9768, 0.8459, 0.9079], ["P", 0.5525, 0.8536, 0.6909], ["O", 0.6779, 0.8048, 0.6986], ["O", 0.195, 0.1314, 0.9939], ["P", 0.7532, 0.095, 0.472], ["O", 0.3098, 0.1018, 0.5846], ["O", 0.0092, 0.6069, 0.5047], ["Si", 0.8004, 0.8754, 0.7128], ["O", 0.9472, 0.9634, 0.6208], ["O", 0.6209, 0.6582, 0.5789], ["O", 0.6775, 0.2735, 0.5883], ["O", 0.3988, 0.9313, 0.9845], ["O", 0.9998, 0.539, 0.6204], ["P", 0.1978, 0.0633, 0.4669], ["O", 0.9029, 0.1905, 0.7555], ["O", 0.9698, 0.5889, 0.7291], ["O", 0.5144, 0.0094, 0.7861], ["O", 0.8356, 0.287, 0.9145], ["O", 0.5326, 0.3854, 0.7085], ["Si", 0.4618, 0.9641, 0.9434], ["O", 0.7103, 0.4704, 0.8881]]}, "structure_after_r2scan": {"lattice_angstrom": [[11.336, 0.0, 0.0], [0.0, 11.336, 0.0], [0.0, 0.0, 33.863]], "sites_fractional": [["Ga", 0.9731, 0.9988, 0.4236], ["Ga", 0.2723, 0.2657, 0.414], ["Ga", 0.9997, 0.5113, 0.4182], ["Ga", 0.244, 0.7381, 0.4173], ["Ga", 0.5209, 0.0046, 0.4169], ["Ga", 0.7351, 0.2357, 0.4045], ["Ga", 0.456, 0.497, 0.4267], ["Ga", 0.7257, 0.7324, 0.4215], ["As", 0.1255, 0.381, 0.3776], ["As", 0.3812, 0.119, 0.3769], ["As", 0.1122, 0.8734, 0.3816], ["As", 0.373, 0.6238, 0.3746], ["As", 0.6145, 0.3903, 0.3805], ["As", 0.8854, 0.1253, 0.3717], ["As", 0.6373, 0.8759, 0.3747], ["As", 0.8659, 0.625, 0.3773], ["Ga", 0.0074, 0.2584, 0.3334], ["Ga", 0.2468, 0.9959, 0.3373], ["Ga", 0.9967, 0.7494, 0.3361], ["Ga", 0.2492, 0.5001, 0.334], ["Ga", 0.5005, 0.2515, 0.3361], ["Ga", 0.7535, 0.0003, 0.3325], ["Ga", 0.5037, 0.7524, 0.3351], ["Ga", 0.7484, 0.4961, 0.3352], ["As", 0.125, 0.125, 0.2929], ["As", 0.375, 0.375, 0.2929], ["As", 0.125, 0.625, 0.2929], ["As", 0.375, 0.875, 0.2929], ["As", 0.625, 0.125, 0.2929], ["As", 0.875, 0.375, 0.2929], ["As", 0.625, 0.625, 0.2929], ["As", 0.875, 0.875, 0.2929], ["Ga", 0.0, 0.0, 0.2511], ["Ga", 0.25, 0.25, 0.2511], ["Ga", 0.0, 0.5, 0.2511], ["Ga", 0.25, 0.75, 0.2511], ["Ga", 0.5, 0.0, 0.2511], ["Ga", 0.75, 0.25, 0.2511], ["Ga", 0.5, 0.5, 0.2511], ["Ga", 0.75, 0.75, 0.2511], ["As", 0.125, 0.375, 0.2092], ["As", 0.375, 0.125, 0.2092], ["As", 0.125, 0.875, 0.2092], ["As", 0.375, 0.625, 0.2092], ["As", 0.625, 0.375, 0.2092], ["As", 0.875, 0.125, 0.2092], ["As", 0.625, 0.875, 0.2092], ["As", 0.875, 0.625, 0.2092], ["Ga", 0.0, 0.25, 0.1674], ["Ga", 0.25, 0.0, 0.1674], ["Ga", 0.0, 0.75, 0.1674], ["Ga", 0.25, 0.5, 0.1674], ["Ga", 0.5, 0.25, 0.1674], ["Ga", 0.75, 0.0, 0.1674], ["Ga", 0.5, 0.75, 0.1674], ["Ga", 0.75, 0.5, 0.1674], ["As", 0.125, 0.125, 0.1255], ["As", 0.375, 0.375, 0.1255], ["As", 0.125, 0.625, 0.1255], ["As", 0.375, 0.875, 0.1255], ["As", 0.625, 0.125, 0.1255], ["As", 0.875, 0.375, 0.1255], ["As", 0.625, 0.625, 0.1255], ["As", 0.875, 0.875, 0.1255], ["Ga", 0.9983, 0.0008, 0.0826], ["Ga", 0.2471, 0.2494, 0.0811], ["Ga", 0.998, 0.4993, 0.082], ["Ga", 0.2464, 0.7501, 0.0841], ["Ga", 0.4982, 0.0071, 0.0849], ["Ga", 0.7498, 0.2517, 0.0825], ["Ga", 0.4965, 0.5031, 0.0854], ["Ga", 0.7549, 0.7458, 0.086], ["As", 0.1266, 0.3848, 0.0375], ["As", 0.3647, 0.1063, 0.0401], ["As", 0.1061, 0.8565, 0.0406], ["As", 0.3764, 0.6324, 0.0439], ["As", 0.6168, 0.3775, 0.0427], ["As", 0.8903, 0.1426, 0.0364], ["As", 0.6328, 0.8799, 0.0479], ["As", 0.8552, 0.6135, 0.041], ["Ga", 0.0506, 0.2391, 0.9898], ["Ga", 0.2046, 0.9939, 0.9984], ["Ga", 0.9629, 0.7411, 0.9976], ["Ga", 0.2784, 0.4943, 0.9994], ["Ga", 0.4513, 0.2799, 0.012], ["Ga", 0.7864, 0.9756, 0.0129], ["Ga", 0.51, 0.7575, 0.0067], ["Ga", 0.6871, 0.5397, 1.0], ["Si", 0.184, 0.0583, 0.5552], ["O", 0.1728, 0.986, 0.7212], ["Si", 0.1345, 0.6249, 0.4913], ["Si", 0.6246, 0.2766, 0.7078], ["O", 0.351, 0.9872, 0.9186], ["Si", 0.8563, 0.6568, 0.8283], ["O", 0.7435, 0.333, 0.7288], ["O", 0.7651, 0.9245, 0.7585], ["O", 0.4967, 0.7659, 0.7911], ["O", 0.1858, 0.9347, 0.8694], ["O", 0.8952, 0.778, 0.7189], ["Si", 0.378, 0.4698, 0.8555], ["Si", 0.8872, 0.6988, 0.503], ["Si", 0.8715, 0.3293, 0.484], ["O", 0.0214, 0.2447, 0.9357], ["O", 0.9598, 0.6547, 0.9517], ["O", 0.1026, 0.7796, 0.7391], ["O", 0.9916, 0.9517, 0.7764], ["O", 0.6372, 0.6727, 0.8804], ["O", 0.375, 0.5394, 0.6795], ["O", 0.3809, 0.9078, 0.8379], ["O", 0.1313, 0.9278, 0.5624], ["P", 0.9911, 0.5185, 0.765], ["O", 0.0795, 0.318, 0.6401], ["Si", 0.7013, 0.3675, 0.9212], ["O", 0.4271, 0.7771, 0.5817], ["P", 0.2612, 0.9706, 0.8341], ["O", 0.363, 0.3633, 0.5285], ["O", 0.6528, 0.2366, 0.6637], ["O", 0.4447, 0.5268, 0.4814], ["O", 0.7361, 0.2237, 0.8158], ["Si", 0.2403, 0.629, 0.9157], ["O", 0.3606, 0.9216, 0.6307], ["O", 0.5153, 0.7784, 0.6498], ["O", 0.6476, 0.1143, 0.436], ["O", 0.7555, 0.8666, 0.9046], ["O", 0.3593, 0.3271, 0.8597], ["O", 0.531, 0.9765, 0.6872], ["O", 0.5186, 0.9125, 0.46], ["O", 0.4437, 0.7938, 0.7177], ["O", 0.7123, 0.4549, 0.9562], ["O", 0.8954, 0.641, 0.8733], ["Si", 0.2634, 0.5227, 0.7743], ["O", 0.1645, 0.7444, 0.5162], ["O", 0.35, 0.7469, 0.4575], ["Si", 0.0943, 0.4361, 0.6134], ["Si", 0.7438, 0.6063, 0.5738], ["Si", 0.439, 0.4806, 0.717], ["O", 0.8172, 0.2141, 0.4584], ["Si", 0.0255, 0.7043, 0.705], ["O", 0.8291, 0.0183, 0.8274], ["O", 0.3845, 0.3583, 0.4318], ["O", 0.9929, 0.7269, 0.6589], ["Si", 0.0177, 0.2765, 0.5537], ["O", 0.8349, 0.7355, 0.4614], ["Si", 0.7661, 0.3371, 0.565], ["O", 0.1229, 0.4893, 0.7682], ["O", 0.2149, 0.5034, 0.6261], ["O", 0.6119, 0.8813, 0.8432], ["O", 0.2361, 0.0658, 0.5111], ["O", 0.289, 0.7641, 0.9104], ["O", 0.9438, 0.3332, 0.7005], ["O", 0.8267, 0.9903, 0.4515], ["O", 0.2898, 0.504, 0.8196], ["O", 0.9038, 0.1855, 0.8658], ["O", 0.1556, 0.9173, 0.9515], ["O", 0.9893, 0.2891, 0.5073], ["O", 0.8244, 0.6782, 0.6055], ["O", 0.5751, 0.1728, 0.7351], ["O", 0.8651, 0.8754, 0.975], ["Si", 0.638, 0.1689, 0.6216], ["Si", 0.8748, 0.9077, 0.9271], ["O", 0.332, 0.5414, 0.8929], ["O", 0.2677, 0.9904, 0.442], ["O", 0.1137, 0.6366, 0.8922], ["Si", 0.2406, 0.1045, 0.7061], ["Si", 0.5826, 0.1489, 0.9018], ["O", 0.916, 0.4041, 0.7682], ["O", 0.1284, 0.6289, 0.4425], ["O", 0.2784, 0.1062, 0.8336], ["O", 0.1318, 0.1973, 0.7025], ["P", 0.7891, 0.1417, 0.8438], ["O", 0.7693, 0.3537, 0.5171], ["Si", 0.5053, 0.8928, 0.8126], ["Si", 0.3712, 0.0666, 0.6237], ["O", 0.7452, 0.0711, 0.6234], ["O", 0.8931, 0.048, 0.9267], ["O", 0.3019, 0.7161, 0.6393], ["Si", 0.254, 0.5917, 0.6608], ["Si", 0.9632, 0.6674, 0.6171], ["P", 0.3994, 0.796, 0.6245], ["O", 0.7016, 0.1051, 0.8781], ["O", 0.8926, 0.2802, 0.5777], ["O", 0.6066, 0.6621, 0.9799], ["O", 0.4793, 0.1302, 0.8693], ["O", 0.2233, 0.5897, 0.96], ["O", 0.305, 0.6569, 0.7631], ["Si", 0.637, 0.8134, 0.8859], ["O", 0.3758, 0.3799, 0.981], ["Si", 0.8615, 0.9222, 0.7939], ["Si", 0.4679, 0.1274, 0.7618], ["O", 0.5771, 0.688, 0.4402], ["Si", 0.4919, 0.679, 0.5512], ["O", 0.0961, 0.3884, 0.5687], ["O", 0.7345, 0.5858, 0.82], ["P", 0.8605, 0.0283, 0.6446], ["Si", 0.988, 0.6885, 0.9069], ["Si", 0.6456, 0.5488, 0.8568], ["Si", 0.0247, 0.2406, 0.6745], ["Si", 0.3926, 0.2019, 0.8412], ["O", 0.3941, 0.5761, 0.549], ["P", 0.3601, 0.4841, 0.514], ["O", 0.8112, 0.9778, 0.6848], ["O", 0.7122, 0.0814, 0.51], ["O", 0.9605, 0.5927, 0.8009], ["O", 0.3052, 0.1094, 0.6635], ["O", 0.1897, 0.1983, 0.455], ["O", 0.5055, 0.1124, 0.6183], ["Si", 0.2406, 0.8969, 0.9154], ["Si", 0.9105, 0.187, 0.9152], ["Si", 0.1136, 0.9105, 0.7565], ["O", 0.5284, 0.8427, 0.9136], ["Si", 0.0726, 0.8065, 0.5473], ["O", 0.7875, 0.6361, 0.53], ["Si", 0.4875, 0.775, 0.4657], ["O", 0.3351, 0.4324, 0.7462], ["O", 0.5116, 0.5831, 0.7409], ["O", 0.1555, 0.6238, 0.6923], ["O", 0.3427, 0.1274, 0.7386], ["O", 0.8979, 0.4248, 0.4508], ["Si", 0.4396, 0.699, 0.7544], ["O", 0.8578, 0.7928, 0.8146], ["O", 0.2072, 0.9274, 0.7951], ["O", 0.7503, 0.4672, 0.5837], ["O", 0.2284, 0.5233, 0.5032], ["O", 0.0547, 0.7197, 0.5852], ["O", 0.5603, 0.0597, 0.9386], ["O", 0.9319, 0.1409, 0.6591], ["O", 0.4474, 0.2192, 0.7979], ["O", 0.0827, 0.1545, 0.5633], ["O", 0.5129, 0.5061, 0.8439], ["O", 0.9456, 0.8135, 0.5253], ["O", 0.0604, 0.0277, 0.4685], ["P", 0.8733, 0.299, 0.7384], ["O", 0.5182, 0.7507, 0.5126], ["O", 0.5824, 0.2838, 0.9164], ["O", 0.9782, 0.8338, 0.905], ["P", 0.5414, 0.849, 0.6906], ["O", 0.6643, 0.8005, 0.7024], ["O", 0.1737, 0.1437, 0.9886], ["P", 0.7476, 0.0867, 0.4688], ["O", 0.2923, 0.087, 0.5854], ["O", 0.9956, 0.5994, 0.5018], ["Si", 0.791, 0.8686, 0.7151], ["O", 0.9312, 0.9475, 0.6212], ["O", 0.606, 0.6434, 0.5768], ["O", 0.6638, 0.2553, 0.585], ["O", 0.4389, 0.8884, 0.982], ["O", 0.987, 0.5258, 0.6211], ["P", 0.1923, 0.0676, 0.4667], ["O", 0.8992, 0.1819, 0.7534], ["O", 0.9664, 0.5782, 0.7262], ["O", 0.5027, 0.999, 0.7809], ["O", 0.7981, 0.2648, 0.9272], ["O", 0.5284, 0.38, 0.7048], ["Si", 0.4715, 0.9446, 0.9404], ["O", 0.7081, 0.4421, 0.8799]]}, "definitions": "The barrier for holes is the channel's valence edge less the insulator's, and that for electrons is the insulator's conduction edge less the channel's. By our own rule, the glass's valence edge passes over one filled level for every 20 anions, which in oxides usually puts it 0.2 to 0.7 eV under the highest, and with nitrogen can put it further. Its conduction edge passes over up to as many empty levels that are spread over fewer than ten atoms.", "run_times": ["r²SCAN and HSE06 on the channel's crystal in our DFT code (8 atoms): 46 s on 16 vCPUs (Intel Xeon).", "melt, quench and vibrations of the glass with PET-MAD, 6 runs (124 atoms): 1,257 to 6,115 s each on 4 vCPUs (AMD EPYC, Intel Xeon).", "r²SCAN relaxation of the glass in our DFT code, 6 runs (124 atoms): 129 to 330 s each on 16 vCPUs (AMD EPYC, Intel Xeon).", "levels of the glass in our DFT code, once with HSE06 and twice with dielectric-dependent PBE0, 6 runs (124 atoms): 301 to 378 s each on 16 vCPUs (AMD EPYC).", "melt and quench of the insulator on the channel with PET-MAD, 10 runs (255 atoms): 1,343 to 5,840 s each on 16 vCPUs (AMD EPYC).", "r²SCAN relaxation of the stack in our DFT code, 10 runs (255 atoms): 295 to 1,275 s each on 16 vCPUs (AMD EPYC, Intel Xeon)."]}